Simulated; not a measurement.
{"step": "cyclo[C(CH2CH3)(SiH3)CHCHCHCH]* → cyclo[C(CH2CH3)(SiH2)CHCHCHCH]* + H*", "face": "CoSi₂(111)", "about": "Part of a network of reactions for the thermal atomic layer deposition of CoSi2 on itself. The slab was cut from the crystal at rev-vdW-DF2's lattice (a = 5.349 Å), and is 10.7 Å thick, with its lowest 50% of atoms held and Si outermost. In rev-vdW-DF2 it had the lowest surface energy of 18 endings of 9 low-index faces that aren't polar, each in its smallest cell, at chemical potentials midway between those of the film's equilibria with its two neighbouring solids. In rev-vdW-DF2's tests of this slab with Cl, CO and an adatom, a finer k-mesh than the energies' moved an energy of adsorption by up to 0.02 eV (1.6%), a wider cell (where the site was the same) by 0.01 eV (1.2%), and more held layers by 0.09 eV (7.5%), where the percentages are of those energies' mean size.", "method": "Plane-wave PAW DFT in our DFT code. rev-vdW-DF2 made the structures and vibrations, from starts that learned potentials proposed, and r²SCAN+rVV10, optB88-vdW and RPBE are single points on those structures. optB88-vdW is close kin to rev-vdW-DF2, so their agreement shows little, and RPBE has no dispersion, so it binds large fragments too weakly. A star marks what is adsorbed. Each fragment is alone in its cell on a clean face, where a film that grows is crowded and rough. Energies are electronic, with no zero-point energy unless they say so. The slab is Co36Si72, with its lowest 54 atoms held, in a cell of 1.12 nm² by 30 Å, with a dipole correction. Its k-mesh is 2×2 shifted for structures and 3×3 shifted for energies, which are extrapolated from a Gaussian smearing of 0.2 eV. Each energy had a search for lower electronic states. rev-vdW-DF2's also tested for a magnet, and the other methods have spin only where it found one. Wavenumbers are with the slab held still, so by the reduced mass the stretch of a bond to one of its atoms is too low, by up to about half where that atom is much the lighter. Reactants and products are each at their lowest found, and apart, from runs that aren't among those timed here. For a metal complex that any cycle doses, a whole silane, H2, O2, O3 and N2O, that is only among the forms in which it lands from the gas. Free molecules and solids were relaxed in rev-vdW-DF2 too, in cells and meshes of their own, and each method has one cutoff for them and the slab. Atoms count as bonded within 1.22 times the sum of their covalent radii plus 0.1 Å, and hollows of different stacking aren't told apart.", "search": "The learned potential PET-MAD began 18 scans and 40 guesses with the bonds half made, and refined the lowest, which it also tried at 24 other places. Another learned potential climbed from 32 copies of the lowest tops. DFT tried 2 of the lowest paths, and a lower one may exist. Moves between sites and conformers are taken to be faster than the step. One calculator jumped between all these structures, which is the likely cause of any warning on its trajectory's energy.", "known_errors": ["Against 15 barriers of small molecules on Ru, Rh, Ir and NiAl, derived from measurements (three are those of functionals that match molecular beams, one of them RPBE), the mean absolute error was 0.41 eV (46% of the mean size) in rev-vdW-DF2, 0.50 (55%) in r²SCAN+rVV10, 0.35 (39%) in optB88-vdW and 0.16 (18%) in RPBE. On average rev-vdW-DF2 put the 7 from the gas 0.56 eV (77%) too low, the 5 splittings on the surface 0.29 eV (31%) too low and the 3 recombinations 0.28 eV (22%) too high. In rev-vdW-DF2, 29 differences between them of over 0.2 eV (0.87 on average) were 58% off, and 86% had the right sign. So rev-vdW-DF2 missed our pass mark (0.2 eV and 25%, with differences under 50% off and 85% right in sign). RPBE met it. Trends between faces are barely tested. No measured case had a halogen, a precursor or a large ligand, or was on Mo or a silicide.", "A random 162 steps were searched again on PET-MAD alone, about three times as hard and from another seed. In rev-vdW-DF2 its top was over 0.1 eV lower (about 14% of a typical barrier) in 24, and that much higher in 11. Only 10 of the lower ones were converged saddles that lead to the products, and those were at most 0.5 eV lower.", "As a test of the program alone, VASP made r²SCAN+rVV10 single points on the same structures for 1099 steps of smaller fragments without spin. Its barriers differed from our DFT code's by a mean 0.004 eV (0.6% of their mean size), and by at most 0.03."], "outcome": "The top is a saddle that was converged on DFT's forces, with a negative curvature along its mode. DFT relaxations from its two sides gave the structures before and after it. Those could stop at 0.05 eV/Å, so either may be a shelf and no true minimum.", "top_above_the_reactants_eV": {"rev-vdW-DF2": 0.38, "r²SCAN+rVV10": 0.05, "optB88-vdW": 0.66, "RPBE": 1.06, "range": "1.01 eV, 188% of their mean size (0.61 eV without RPBE)"}, "top_above_the_free_molecule_eV": {"rev-vdW-DF2": -0.21, "r²SCAN+rVV10": -0.58, "optB88-vdW": -0.05, "RPBE": 1.44, "range": "2.02 eV, 354% of their mean size (0.53 eV without RPBE)", "signs": "differ, but only by RPBE's"}, "reaction_energy_eV": {"rev-vdW-DF2": -1.06, "r²SCAN+rVV10": -1.58, "optB88-vdW": -0.71, "RPBE": -0.56, "range": "1.02 eV, 104% of their mean size (0.87 eV without RPBE)", "signs": "agree"}, "rates": {"about": "By transition-state theory, at kT/h over the highest in free energy of the top and the two sides, with no tunnelling, diffusion or count of equivalent paths. Where two fragments meet, a constant is per site, and is to be multiplied by both coverages. The adsorbate's atoms vibrate harmonically on a rigid slab, with imaginary modes and those under 50 cm⁻¹ raised to that, which understates the entropy of what is loosely bound.", "°C": [200, 300, 400], "forward": {"rev-vdW-DF2_zero_point_change_to_the_top_eV": -0.06, "rev-vdW-DF2_prefactor_over_the_top_at_300_°C_per_s": "8.1e+09", "log10_rate_constant_per_s": {"rev-vdW-DF2": [6.6, 7.1, 7.5], "r²SCAN+rVV10": [10.0, 10.0, 9.9], "optB88-vdW": [3.6, 4.6, 5.4], "RPBE": [-0.6, 1.1, 2.4], "range": [10.6, 8.9, 7.5], "range_without_RPBE": [6.4, 5.4, 4.5]}}, "backward": {"rev-vdW-DF2_zero_point_change_to_the_top_eV": 0.0, "rev-vdW-DF2_prefactor_over_the_top_at_300_°C_per_s": "7.4e+11", "log10_rate_constant_per_s": {"rev-vdW-DF2": [-3.5, -0.8, 1.1], "r²SCAN+rVV10": [-5.5, -2.5, -0.4], "optB88-vdW": [-2.7, -0.2, 1.6], "RPBE": [-5.4, -2.4, -0.3], "range": [2.8, 2.3, 2.0], "range_without_RPBE": [2.8, 2.3, 2.0]}}, "from_the_gas": {"about": "Of an ideal gas that is trapped at every collision, and then either leaves or takes this step, on 15 sites a nm².", "collisions_per_site_and_s_at_10_Pa": [7200.0, 6600.0, 6100.0], "log10_chance_per_collision": {"rev-vdW-DF2": [-4.9, -5.3, -5.5], "r²SCAN+rVV10": [-1.1, -2.1, -2.8], "optB88-vdW": [-6.6, -6.7, -6.7], "RPBE": [-22.5, -19.8, -17.9], "range": [21.4, 17.7, 15.1], "range_without_RPBE": [5.5, 4.6, 3.9]}}}, "in_rev-vdW-DF2": {"apart": {"cyclo[C(CH2CH3)(SiH3)CHCHCHCH]*": "no bond to the slab", "cyclo[C(CH2CH3)(SiH2)CHCHCHCH]*": "Si to 1 Co and 2 Si; C to 1 Co and 1 Si (×2)", "H*": "H to 1 Co and 1 Si"}, "along_the_path": {"before": {"eV_against_the_top_on_the_structures_mesh": -0.12, "parting_Si9–H12_Å": 1.52, "bonded": "C to 1 Si (×2); C to 1 Co (×2)"}, "top": {"eV_against_the_top_on_the_structures_mesh": 0.0, "parting_Si9–H12_Å": 1.6, "bonded": "Si to 1 Si; H to 1 Si; C to 1 Si (×2); C to 1 Co (×2)"}, "after": {"eV_against_the_top_on_the_structures_mesh": -1.16, "parting_Si9–H12_Å": 2.99, "bonded": "Si to 1 Si; H to 1 Co and 1 Si; C to 1 Si (×2); C to 1 Co (×2)"}}, "at_the_top": {"bonds_to_the_slab_Å": {"Si9–Si(s)": [2.74], "H12–Si(s)": [1.74], "C13–Si(s)": [1.96], "C15–Co(s)": [2.17], "C17–Co(s)": [2.18], "C19–Si(s)": [1.95]}, "own_bonds_Å": {"C1–C5": 1.53, "C5–C8": 1.57, "C8–Si9": 1.89, "Si9–H10": 1.5, "Si9–H11": 1.49, "Si9–H12": 1.6, "C8–C13": 1.57, "C13–C15": 1.5, "C15–C17": 1.41, "C8–C19": 1.56, "C17–C19": 1.5}, "bader_charge_e": -1.31, "bader_charges_e": {"C1": 0.03, "C5": 0.04, "C8": -0.63, "Si9": 2.53, "C13": -0.55, "C15": -0.16, "C17": -0.15, "C19": -0.56}, "work_function_eV": {"clean": 5.15, "with_it": 4.03}, "d_band_centre_of_the_bonded_atoms_when_clean_eV": -1.26, "largest_move_of_a_slab_atom_Å": 0.29, "wavenumbers_cm-1": "264i 82 89 104 162 175 186 237 264 294 326 364 390 413 439 470 600 618 627 699 718 758 779 813 850 875 890 919 927 935 978 1007 1013 1035 1075 1078 1101 1112 1177 1220 1265 1290 1313 1360 1387 1422 1444 1447 1449 2114 2164 2899 2947 2950 2952 2953 3012 3023 3036 3047", "structure_Å": "C1 0.00 0.00 4.63; H2 0.00 -1.05 4.31; H3 0.94 0.46 4.31; H4 -0.01 0.01 5.73; C5 -1.22 0.77 4.12; H6 -1.19 1.79 4.53; H7 -2.13 0.30 4.54; C8 -1.41 0.88 2.56; Si9 -3.02 1.86 2.46; H10 -2.99 2.97 3.46; H11 -4.26 1.06 2.66; H12 -2.85 2.82 1.19; C13 -0.14 1.59 1.98; H14 0.30 2.31 2.69; C15 0.77 0.44 1.64; H16 1.85 0.53 1.74; C17 0.06 -0.78 1.65; H18 0.54 -1.76 1.75; C19 -1.38 -0.58 1.99; H20 -1.79 -1.31 2.70; Si(s) -3.69 2.17 -0.19; Si(s) 0.08 2.24 0.14; Co(s) 0.27 -0.10 -0.41; Si(s) -1.87 -1.07 0.16"}}, "notes": ["cyclo[C(CH2CH3)(SiH3)CHCHCHCH]* is taken as it lands from the gas, with no full bond from its Si to the slab. A form with one may be much lower, and may be the one in which it lands on another face.", "In RPBE the reactant lies above the free molecule at this structure, so that method's rates here mean little."], "run_times": ["a search for a fragment's poses with the learned potential PET-MAD (128 atoms): 970 s on 16 vCPUs (AMD EPYC).", "a search for a step's saddles with the learned potential PET-MAD (128 atoms): 1,731 s on 16 vCPUs (AMD EPYC).", "rev-vdW-DF2 search for a saddle and its ends in our DFT code, with the learned potential PET-MAD choosing the steps, 2 runs (128 atoms): 866 to 1,520 s each on 16 vCPUs (AMD EPYC, Intel Xeon).", "rev-vdW-DF2 relaxation of a slab in our DFT code (108 atoms): 32 s on 16 vCPUs (AMD EPYC).", "rev-vdW-DF2 single point on a slab in our DFT code, with a search for lower electronic states, 3 runs (108 to 128 atoms): 27 to 1,435 s each on 16 vCPUs (AMD EPYC, Intel Xeon).", "r²SCAN+rVV10 single point on a slab in our DFT code, with a search for lower electronic states, 2 runs (108 to 128 atoms): 159 to 202 s each on 16 vCPUs (AMD EPYC).", "optB88-vdW single point on a slab in our DFT code, with a search for lower electronic states, 2 runs (108 to 128 atoms): 43 to 58 s each on 16 vCPUs (AMD EPYC).", "RPBE single point on a slab in our DFT code, with a search for lower electronic states, 2 runs (108 to 128 atoms): 38 to 71 s each on 16 vCPUs (AMD EPYC, Intel Xeon).", "searches for saddles and their ends with a learned potential, and not DFT (128 atoms): 10 s on one shared H100.", "rev-vdW-DF2 force constants of an adsorbate by finite differences in our DFT code, 4 runs (128 atoms): 719 to 1,228 s each on 16 vCPUs (AMD EPYC, Intel Xeon)."]}